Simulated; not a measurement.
{"formula": "ZnV2O6", "space_group": "C2/m", "property": "point defect", "of": {"defect": "V on Zn's site"}, "method": {"name": "HSE06 supercell at one k-point, with the atoms held where r²SCAN left them after a search in PBEsol, and corrected for its size", "program": "VASP 6.6.1, with our DFT code for the band gap and the permittivities, and pydefect 0.10.1 for the correction", "known_error": "This sort of defect wasn't checked systematically, but donors' levels deeper than 0.1 eV were 0.3 eV from measured ones on average, and anion vacancies' 0.5 eV."}, "notes": ["Charges from +3 to −1 were calculated, in a supercell of 72 atoms whose images lie 9.6 Å apart. There, at one mean-value k-point, away from Γ, VASP relaxed 24 defect structures with PBEsol, and then, with r²SCAN, the best at each charge that the defect held. A relaxation stops, often at its first step in the second functional, once it is predicted to gain under 4 meV more in the first or 8 meV in the second, and that gain is counted. One that runs out of steps may have up to 50 meV left. The size correction (after Kumagai and Oba) uses a static permittivity of 10 to 27 by axis.", "Where V has a partly filled d or f shell, its levels are less sure, since its structures and spins are r²SCAN's, and a hybrid too can misplace such a shell.", "Only the nearest neighbours are listed, so longer bonds may be left out.", "In such a compound of V, HSE06's gap may be too wide as well as too narrow, and the levels' depths err with it.", "The remaining notes are on the crystal's structure and ground state.", "A measured crystal that otherwise matches it is reported with a distortion to a lower symmetry, which the calculated one lacks.", "In our tests on thirteen oxides of pentavalent V, the gap in r²SCAN was from 13% narrower than the measured one to 30% wider, and more often wider."], "caution": "Some of these results are doubtful; see the notes after them.", "values": {"host_band_gap_eV": 3.82, "stable_charges": [3, 2, 1, 0], "transition_levels": [{"charges": "+3/+2", "above_valence_band_eV": 1.32, "below_conduction_band_eV": 2.5}, {"charges": "+2/+1", "above_valence_band_eV": 1.79, "below_conduction_band_eV": 2.03}, {"charges": "+1/0", "above_valence_band_eV": 3.13, "below_conduction_band_eV": 0.68}]}, "structure": {"cell": {"a": 9.265, "b": 3.477, "c": 6.633, "beta": 110.34}, "sites": [["Zn", "2a", 0, 0, 0], ["V", "4i", 0.1958, 0, 0.6607], ["O", "4i", 0.0379, 0, 0.7276], ["O", "4i", 0.3059, 0, 0.4325], ["O", "4i", 0.3458, 0, 0.8888]], "relaxed_in": "r²SCAN", "starting_structure": "a measured one from the Crystallography Open Database"}, "ground_state": {"method": "r²SCAN", "program": "our DFT code", "energy_above_hull_meV_per_atom": 4, "magnetic_order": "none"}, "notes_on_the_results": {"notes": ["VASP then ran HSE06 on five of the defect's structures and on the perfect cell, with the atoms held. Those are the states that were stable in r²SCAN or might become so, and the hybrid hasn't tested any other charge. The valence-band top is the perfect cell's highest level, moved by r²SCAN's step from its k-point to the true top, and the gap of 3.8 eV is HSE06's by our DFT code.", "As the Fermi level rises through the gap, the defect's charge goes from +3 to +2, then +1, then 0. (+3/+2) lies 1.32 eV above the valence-band top and 2.50 eV below the conduction-band bottom. (+2/+1) lies 1.79 eV above the valence-band top and 2.03 eV below the conduction-band bottom. (+1/0) lies 3.13 eV above the valence-band top and 0.68 eV below the conduction-band bottom. No negative state was found to be stable in the gap.", "Counting from the valence-band top, the study from r²SCAN's energies, in the same gap, has (+3/+2) at 1.67 eV; (+2/+1) at 1.97 eV; (+1/0) at 2.87 eV.", "At a charge of +3, it has 5 O at 1.63 to 2.02 Å, where Zn had 6 O at 1.96 to 2.21 Å (of which 1 O is now 2.55 Å away), and lies 0.4 Å off the site. At a charge of +2, with one unpaired electron and 75% of the atoms' spin on one V, it has 6 O at 1.86 to 1.97 Å, where Zn had 6 O at 1.96 to 2.21 Å. At a charge of +1, with two unpaired electrons and 66% of the atoms' spin on one V, it has 6 O at 1.90 to 2.02 Å, where Zn had 6 O at 1.96 to 2.21 Å. At a charge of 0, with three unpaired electrons and 49% of the atoms' spin on one V, it has 6 O at 1.95 to 2.04 Å, where Zn had 6 O at 1.96 to 2.21 Å.", "At a charge of +3, HSE06 leaves a force of 1.9 eV/Å, net of any in the perfect cell, on an atom, so that state might gain up to some tenths of an eV by relaxing.", "The remaining notes are on the crystal's structure and ground state.", "The crystal's relaxation began in space group C2 with 9 atoms in the primitive cell, and ended within 0.03 Å of the higher symmetry of space group C2/m."]}, "run_times": {"this_property": ["Our DFT code, r²SCAN single point (9 atoms, 108 k-points): 6 s on 4 vCPUs (AMD EPYC).", "Our DFT code, HSE06 single point with band energies (9 atoms, 108 k-points, bands at 5 k-points): 45 s on 16 vCPUs (AMD EPYC).", "Our DFT code, r²SCAN single point with band energies (9 atoms, 240 k-points, bands at 4 k-points): 20 s on 4 vCPUs (Intel Xeon).", "Our DFT code, r²SCAN DFPT Γ-point phonons, permittivity and Born charges with their ground state (9 atoms, 144 k-points, further k-points of its own for the field's response): 17 s on 16 vCPUs (AMD EPYC).", "pydefect, finite-size charge corrections, 28 runs: 2 to 3 s each on 4 vCPUs, summing to 65 s.", "Its runs, timed or not, include those on the perfect crystal, and the semilocal search for the defect's structures."]}}